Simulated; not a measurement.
{"material": "Hf0.5Zr0.5O2 with Gd on 12.5% of the cation sites, Ge on 6.25% of the cation sites and compensating vacancies on 3.12% of the O sites, stress-free", "wanted": "its permittivity, stiffness and piezoelectric constants", "series": ["Hf0.5Zr0.5O2 with 4 X on cation sites, 2 Ge on cation sites and 2 anion vacancies, in a cell of 32 formula units, stress-free: the element X changes", "Hf0.5Zr0.5O2 with 4 Gd on cation sites, 2 X on cation sites and 2 anion vacancies, in a cell of 32 formula units, stress-free: the element X changes", "Hf0.5Zr0.5O2 with 2n Gd on cation sites, n Ge on cation sites and n anion vacancies, in a cell of 32 formula units, stress-free: the number n changes", "Fluorite oxides with 4 Gd on cation sites, 2 Ge on cation sites and 2 anion vacancies, in a cell of 32 formula units, stress-free: the host changes"], "method": "Plane-wave PAW DFT in our DFT code, at 0 K, in a neutral periodic cell of 32 formula units, Hf13Zr13Gd4Ge2O62, with a smooth cutoff centred at 570 eV (510 in HSE06). Structures were searched with the learned potential PET-MAD, and relaxed on the forces of r²SCAN+rVV10. The cations are in one fixed quasi-random arrangement. Vacancies and guest anions are on the lowest sites that a search of each stress-free phase found. The search for the tetragonal phase leans against forms in which Hf and Zr lose their eighth bond, so such a form can lie lower. The cell's edges are relaxed and its angles held, but for the monoclinic one. The 4f shell of Gd is held in the core. Values in r²SCAN, PBEsol, LDA and HSE06 are each relaxed again in that functional, on its own lattice. Gaps are between the last filled and the first empty level on four k-points that include Γ, after a search for lower electronic states. Optical permittivities and Born charges are by perturbation theory, on k-points that our DFT code refines. The ions' harmonic response, the stiffness and the Berry phases are by finite differences on the k-point (¼, ¼, ¼), and in HSE06 on those four points.", "definitions": "Permittivities are relative and at fixed strain, stiffnesses are at fixed field, and piezoelectric constants are the proper ones. All are those of one domain, with no part from moving walls, hopping defects or a change of phase. Axes 1, 2 and 3 are x, y and z, which lie along or near each cell's a, b and c. In the polar phase a is the long axis, and c points along the polarisation as counted from the fluorite structure. The tetragonal phase has a cell like the fluorite's, and its fourfold axis is that of its largest shift, which is usually a. d33f is along c, with the plane across it clamped. A mean is a third of the trace. The effective polar frequency is that at which one vibration with all the Born charges' strength would give the ions' part of the permittivity. The shifts are means along axis 3, for a field or a strain along it, and linearity is tested only there. Coordinations are Hoppe's effective ones.", "known_errors": ["Mean errors of r²SCAN+rVV10 against measurements at room temperature, with marks that were set beforehand: monoclinic and polar fluorites' static permittivity, 17% on 4 values (mark 25%); bulk yttria-stabilised zirconia's static permittivity, 21% on 4 values (mark 20%) and 44% on 1 change with doping, which misses; doped tetragonal and cubic films' static permittivity, 41% on 6 values (mark 25%), which misses; yttria-stabilised zirconia's optical permittivity, 9% on 1 value (mark 10%).", "For HfO2 and its alloys alone, the sizes were off by these amounts: static permittivity −31 to +145% (8 values).", "For ZrO2 and its alloys alone, the sizes were off by these amounts: static permittivity −11 to +27% (6 values); optical permittivity +9% (1 value).", "Laboratories differ by up to about half on these permittivities. Stiffnesses, piezoelectric constants, strained films and uncompensated vacancies weren't checked against measurements.", "Against denser k-meshes, in one or two doped cells, the semilocal permittivities, stiffnesses and e33 moved by 0.2% at most, and the shears' e by under 2%, but the one k-point splits tetragonal HfO2's two equal principal values by up to 6%.", "In 16 polar cells VASP, along our DFT code's patterns of shifts, differed on average by 2.9% in the ions' part of ε33, 3.7% in e33 and 0.6% in C33.", "In 3 doped hafnias, the standard deviation between two or three quasi-random arrangements was 0 to 2% in the monoclinic phase's mean static permittivity, 1 to 5% in the polar one's, 18 to 39% in the tetragonal one's and 7 to 43% in e33.", "In 5 doped zirconias, the standard deviation between two or three quasi-random arrangements was 0 to 1% in the monoclinic phase's mean static permittivity, 1 to 10% in the polar one's, 2 to 7% in the tetragonal one's and 3 to 32% in e33."], "doubts": ["Some of these results are doubtful; see the notes after them."], "phases": {"polar orthorhombic (Pca2₁)": {"mean_static_permittivity": {"r²SCAN+rVV10": 23.6, "r²SCAN": 24.2, "PBEsol": 25.0, "LDA": 24.1, "HSE06": 23.3}, "static_permittivity_11_22_33": {"r²SCAN+rVV10": [20.7, 24.6, 25.5], "r²SCAN": [21.2, 25.4, 25.8], "PBEsol": [22.1, 26.1, 26.7], "LDA": [21.2, 25.0, 26.1], "HSE06": [20.6, 24.5, 25.0]}, "mean_optical_permittivity": {"r²SCAN+rVV10": 4.71, "r²SCAN": 4.69, "PBEsol": 5.13, "LDA": 5.14, "HSE06": 4.38}, "e33_C_per_m2": {"r²SCAN+rVV10": -0.65, "r²SCAN": -0.55, "PBEsol": -0.6, "LDA": -0.7, "HSE06": -0.49}, "e31_C_per_m2": {"r²SCAN+rVV10": -0.11, "r²SCAN": -0.34, "PBEsol": -0.08, "LDA": 0.4, "HSE06": -0.39}, "e32_C_per_m2": {"r²SCAN+rVV10": -0.69, "r²SCAN": -0.69, "PBEsol": -0.67, "LDA": -0.56, "HSE06": -0.65}, "e15_C_per_m2": {"r²SCAN+rVV10": 0.3, "r²SCAN": 0.24, "PBEsol": 0.31, "LDA": 0.54, "HSE06": 0.21}, "e24_C_per_m2": {"r²SCAN+rVV10": 0.97, "r²SCAN": 0.96, "PBEsol": 0.95, "LDA": 1.04, "HSE06": 0.91}, "d33_pm_per_V": {"r²SCAN+rVV10": -1.7, "r²SCAN": -1.2, "PBEsol": -1.6, "LDA": -2.7, "HSE06": -0.9}, "d31_pm_per_V": {"r²SCAN+rVV10": 1.3, "r²SCAN": 0.2, "PBEsol": 1.4, "LDA": 4.2, "HSE06": -0.1}, "d32_pm_per_V": {"r²SCAN+rVV10": -1.8, "r²SCAN": -1.6, "PBEsol": -1.9, "LDA": -2.0, "HSE06": -1.4}, "d15_pm_per_V": {"r²SCAN+rVV10": 5.9, "r²SCAN": 4.9, "PBEsol": 6.6, "LDA": 12.8, "HSE06": 4.2}, "d24_pm_per_V": {"r²SCAN+rVV10": 16.7, "r²SCAN": 17.1, "PBEsol": 16.9, "LDA": 17.3, "HSE06": 15.9}, "d33f_pm_per_V": {"r²SCAN+rVV10": -1.92, "r²SCAN": -1.67, "PBEsol": -1.82, "LDA": -1.97, "HSE06": -1.48}, "C11_C22_C33_GPa": {"r²SCAN+rVV10": [325, 363, 359], "r²SCAN": [312, 359, 355], "PBEsol": [311, 346, 344], "LDA": [330, 366, 363], "HSE06": [307, 363, 360]}, "C23_C13_C12_GPa": {"r²SCAN+rVV10": [126, 110, 135], "r²SCAN": [123, 103, 128], "PBEsol": [120, 107, 129], "LDA": [129, 121, 141], "HSE06": [122, 98, 125]}, "C44_C55_C66_GPa": {"r²SCAN+rVV10": [64, 56, 91], "r²SCAN": [62, 54, 87], "PBEsol": [60, 50, 85], "LDA": [63, 46, 93], "HSE06": [63, 54, 85]}, "Hill_bulk_and_shear_moduli_GPa": {"r²SCAN+rVV10": [198, 83], "r²SCAN": [192, 81], "PBEsol": [190, 77], "LDA": [203, 79], "HSE06": [190, 81]}, "gap_eV": {"r²SCAN+rVV10": 4.11, "r²SCAN": 4.13, "PBEsol": 3.44, "LDA": 3.45, "HSE06": 5.31}, "lattice_constants_A": {"r²SCAN+rVV10": [5.245, 5.103, 5.119], "r²SCAN": [5.263, 5.115, 5.134], "PBEsol": [5.237, 5.097, 5.112], "LDA": [5.185, 5.058, 5.07], "HSE06": [5.258, 5.11, 5.129]}, "what_explains_them_in_r²SCAN+rVV10": {"volume_per_cation_site_A3": 34.25, "density_g_per_cm3": 7.987, "by_element": {"Gd": {"coordination": 6.8, "bond_A": 2.322, "bader_charge_e": 2.22, "mean_born_charge_e": 4.06, "shift_against_O_pm_per_MV_per_cm": 1.17, "shift_against_O_pm_per_percent_of_strain": -1.04}, "Hf": {"coordination": 6.5, "bond_A": 2.125, "bader_charge_e": 2.72, "mean_born_charge_e": 5.21, "shift_against_O_pm_per_MV_per_cm": 0.85, "shift_against_O_pm_per_percent_of_strain": -0.68}, "Zr": {"coordination": 6.3, "bond_A": 2.131, "bader_charge_e": 2.68, "mean_born_charge_e": 5.26, "shift_against_O_pm_per_MV_per_cm": 0.99, "shift_against_O_pm_per_percent_of_strain": -0.43}, "Ge": {"coordination": 4.4, "bond_A": 1.824, "bader_charge_e": 2.48, "mean_born_charge_e": 3.88, "shift_against_O_pm_per_MV_per_cm": 0.58, "shift_against_O_pm_per_percent_of_strain": -0.61}, "O": {"coordination": 3.1, "bond_A": 2.104, "bader_charge_e": -1.36, "mean_born_charge_e": -2.58}}, "largest_shear_stress_that_the_held_shape_leaves_GPa": 1.3, "anions'_mean_polar_shift_A": 0.229, "vacancies'_and_guest_anions'_sites": [{"what": "anion vacancy", "bonded_sites": ["Ge", "Ge", "Zr"], "nearest_dopant_A": 2.0, "nearest_vacancy_A": 5.2}, {"what": "anion vacancy", "bonded_sites": ["Gd", "Hf", "Zr", "Zr"], "nearest_dopant_A": 2.2, "nearest_vacancy_A": 5.2}], "effective_polar_frequency_per_cm": 288, "ions'_part_of_the_permittivity_33": {"linear": 20.8, "between fields of ±1 MV/cm": 20.8}, "with_the_ions_clamped": {"e33_C_per_m2": 0.49, "C33_GPa": 421}, "ions'_part_of_e33_C_per_m2": {"linear": -1.14, "between strains of ±0.5%": -1.15}}}, "tetragonal (P4₂/nmc)": {"mean_static_permittivity": {"r²SCAN+rVV10": 35.2, "r²SCAN": 33.3, "PBEsol": 37.5, "LDA": 32.1, "HSE06": 31.0}, "static_permittivity's_principal_values": {"r²SCAN+rVV10": [31.6, 33.5, 40.5], "r²SCAN": [25.2, 35.2, 39.5], "PBEsol": [33.0, 37.6, 41.8], "LDA": [28.6, 31.9, 35.8], "HSE06": [23.9, 32.9, 36.3]}, "mean_optical_permittivity": {"r²SCAN+rVV10": 4.77, "r²SCAN": 4.73, "PBEsol": 5.2, "LDA": 5.2, "HSE06": 4.42}, "Hill_bulk_and_shear_moduli_GPa": {"r²SCAN+rVV10": [166, 47]}, "gap_eV": {"r²SCAN+rVV10": 4.36, "r²SCAN": 4.38, "PBEsol": 3.87, "LDA": 3.9, "HSE06": 5.55}, "lattice_constants_A": {"r²SCAN+rVV10": [5.133, 5.155, 5.097], "r²SCAN": [5.137, 5.188, 5.114], "PBEsol": [5.126, 5.14, 5.088], "LDA": [5.082, 5.092, 5.046], "HSE06": [5.13, 5.18, 5.11]}, "share_of_Hf_and_Zr_with_eight_bonds_of_those_that_vacancies_allow": {"r²SCAN+rVV10": 0.77, "r²SCAN": 0.56, "PBEsol": 0.87, "LDA": 0.87, "HSE06": 0.56}, "what_explains_them_in_r²SCAN+rVV10": {"volume_per_cation_site_A3": 33.72, "density_g_per_cm3": 8.114, "by_element": {"Gd": {"coordination": 7.4, "bond_A": 2.339, "bader_charge_e": 2.21, "mean_born_charge_e": 4.04, "shift_against_O_pm_per_MV_per_cm": 0.8}, "Hf": {"coordination": 6.7, "bond_A": 2.14, "bader_charge_e": 2.73, "mean_born_charge_e": 5.26, "shift_against_O_pm_per_MV_per_cm": 1.22}, "Zr": {"coordination": 6.5, "bond_A": 2.145, "bader_charge_e": 2.69, "mean_born_charge_e": 5.34, "shift_against_O_pm_per_MV_per_cm": 1.4}, "Ge": {"coordination": 4.0, "bond_A": 1.788, "bader_charge_e": 2.49, "mean_born_charge_e": 3.82, "shift_against_O_pm_per_MV_per_cm": 0.71}, "O": {"coordination": 3.1, "bond_A": 2.115, "bader_charge_e": -1.36, "mean_born_charge_e": -2.61}}, "largest_shear_stress_that_the_held_shape_leaves_GPa": 1.7, "anions'_mean_tetragonal_shift_along_a_b_c_A": [0.14, 0.19, 0.0], "vacancies'_and_guest_anions'_sites": [{"what": "anion vacancy", "bonded_sites": ["Gd", "Hf", "Hf", "Hf"], "nearest_dopant_A": 2.1, "nearest_vacancy_A": 5.7}, {"what": "anion vacancy", "bonded_sites": ["Hf", "Zr", "Zr", "Zr"], "nearest_dopant_A": 4.2, "nearest_vacancy_A": 5.7}], "effective_polar_frequency_per_cm": 228, "ions'_part_of_the_permittivity_33": {"linear": 29.8, "between fields of ±1 MV/cm": 29.9}}}, "monoclinic (P2₁/c)": {"mean_static_permittivity": {"r²SCAN+rVV10": 18.4, "r²SCAN": 18.7, "PBEsol": 19.0, "LDA": 18.0, "HSE06": 18.1}, "static_permittivity's_principal_values": {"r²SCAN+rVV10": [15.8, 18.9, 20.6], "r²SCAN": [16.1, 19.3, 20.8], "PBEsol": [16.1, 19.7, 21.1], "LDA": [15.3, 18.7, 19.9], "HSE06": [15.7, 18.5, 20.0]}, "mean_optical_permittivity": {"r²SCAN+rVV10": 4.56, "r²SCAN": 4.54, "PBEsol": 4.96, "LDA": 4.98, "HSE06": 4.25}, "gap_eV": {"r²SCAN+rVV10": 4.1, "r²SCAN": 4.1, "PBEsol": 3.45, "LDA": 3.51, "HSE06": 5.25}, "lattice_constants_A": {"r²SCAN+rVV10": [5.333, 5.182, 5.177], "r²SCAN": [5.351, 5.198, 5.189], "PBEsol": [5.293, 5.172, 5.201], "LDA": [5.225, 5.122, 5.168], "HSE06": [5.346, 5.2, 5.18]}, "no_value": {"r²SCAN+rVV10": "It's unstable against some strain, so nothing that rests on its stiffness is given."}, "what_explains_them_in_r²SCAN+rVV10": {"angles_deg": [90.0, 90.0, 99.1], "volume_per_cation_site_A3": 35.32, "density_g_per_cm3": 7.747, "by_element": {"Gd": {"coordination": 6.3, "bond_A": 2.286, "bader_charge_e": 2.21, "mean_born_charge_e": 4.01, "shift_against_O_pm_per_MV_per_cm": 0.67}, "Hf": {"coordination": 6.4, "bond_A": 2.116, "bader_charge_e": 2.71, "mean_born_charge_e": 5.09, "shift_against_O_pm_per_MV_per_cm": 0.59}, "Zr": {"coordination": 6.5, "bond_A": 2.137, "bader_charge_e": 2.68, "mean_born_charge_e": 5.2, "shift_against_O_pm_per_MV_per_cm": 0.57}, "Ge": {"coordination": 5.3, "bond_A": 1.892, "bader_charge_e": 2.49, "mean_born_charge_e": 4.18, "shift_against_O_pm_per_MV_per_cm": 0.51}, "O": {"coordination": 3.2, "bond_A": 2.113, "bader_charge_e": -1.35, "mean_born_charge_e": -2.55}}, "largest_shear_stress_that_the_held_shape_leaves_GPa": 1.9, "vacancies'_and_guest_anions'_sites": [{"what": "anion vacancy", "bonded_sites": ["Gd", "Ge", "Hf"], "nearest_dopant_A": 2.1, "nearest_vacancy_A": 2.6}, {"what": "anion vacancy", "bonded_sites": ["Gd", "Ge", "Hf"], "nearest_dopant_A": 2.1, "nearest_vacancy_A": 2.6}], "effective_polar_frequency_per_cm": 330, "ions'_part_of_the_permittivity_33": {"linear": 14.4, "between fields of ±1 MV/cm": 14.4}}}}, "changes": {"from": "Hf0.5Zr0.5O2, stress-free", "the polar phase's mean static permittivity": {"r²SCAN+rVV10": 0.7, "r²SCAN": 0.6, "PBEsol": 0.8, "LDA": 1.4, "HSE06": 0.6, "methods_agree_on_the_sign": "yes"}, "the polar phase's e33, in C/m²": {"r²SCAN+rVV10": 0.87, "r²SCAN": 0.82, "PBEsol": 0.84, "LDA": 0.91, "HSE06": 0.86, "methods_agree_on_the_sign": "yes"}, "the polar phase's d33 with its plane clamped, in pm/V": {"r²SCAN+rVV10": 1.96, "r²SCAN": 1.81, "PBEsol": 2.0, "LDA": 2.19, "HSE06": 1.84, "methods_agree_on_the_sign": "yes"}, "the tetragonal phase's mean static permittivity": {"r²SCAN+rVV10": -25.0, "r²SCAN": -44.0, "PBEsol": -25.9, "LDA": -14.1, "HSE06": -31.9, "methods_agree_on_the_sign": "yes"}, "the monoclinic phase's mean static permittivity": {"r²SCAN+rVV10": -0.1, "r²SCAN": -0.1, "PBEsol": -0.4, "LDA": -0.5, "HSE06": 0.0, "methods_agree_on_the_sign": "too close to tell"}}, "r²SCAN+rVV10_structure_of_the_polar_phase": {"cell_A": [[10.489, 0.0, 0.0], [0.0, 10.206, 0.0], [0.0, 0.0, 10.239]], "fractional_positions": {"Gd": "0.9894 0.9951 0.0000; 0.5053 0.5091 0.4956; 0.5087 0.2520 0.2477; 0.2569 0.5112 0.7468", "Hf": "0.9929 0.9950 0.5031; 0.0166 0.7573 0.2578; 0.9882 0.4872 0.4974; 0.0234 0.2566 0.7519; 0.7369 0.7654 0.5040; 0.7371 0.2560 0.4983; 0.5146 0.7614 0.2443; 0.4850 0.4949 0.0049; 0.5144 0.2674 0.7512; 0.2697 0.9882 0.2548; 0.2290 0.7502 0.0059; 0.2372 0.7612 0.5050; 0.2368 0.2685 0.0060", "Zr": "0.9703 0.7194 0.7224; 0.9816 0.4911 0.0125; 0.0219 0.2545 0.2526; 0.7696 0.0018 0.7429; 0.7688 0.9871 0.2536; 0.7395 0.7601 0.0098; 0.7648 0.4879 0.2573; 0.7315 0.2536 0.0061; 0.4680 0.9943 0.9888; 0.4988 0.9969 0.4972; 0.2591 0.0141 0.7286; 0.2646 0.4967 0.2527; 0.2450 0.2656 0.4990", "Ge": "0.7729 0.4416 0.7607; 0.5015 0.7585 0.7415", "O": "0.8525 0.8496 0.8663; 0.8871 0.8665 0.6202; 0.8713 0.8541 0.3783; 0.8800 0.8461 0.1299; 0.8547 0.5828 0.8279; 0.8515 0.6188 0.5781; 0.9311 0.5897 0.3268; 0.8185 0.5947 0.0837; 0.8663 0.3394 0.8756; 0.8880 0.3682 0.6357; 0.8748 0.3523 0.3825; 0.8843 0.3584 0.1305; 0.9395 0.0860 0.8083; 0.8349 0.1031 0.5736; 0.9409 0.0873 0.3262; 0.8192 0.0972 0.0845; 0.5879 0.8541 0.8613; 0.6495 0.9172 0.6087; 0.6207 0.8809 0.3690; 0.6354 0.8977 0.1167; 0.5985 0.6727 0.6294; 0.6712 0.6421 0.3546; 0.5769 0.6572 0.0761; 0.6262 0.4140 0.8701; 0.6561 0.3931 0.6375; 0.6350 0.3834 0.3743; 0.6348 0.3963 0.1187; 0.6839 0.1616 0.8201; 0.5697 0.1702 0.5731; 0.6868 0.1392 0.3403; 0.5669 0.1536 0.0490; 0.2931 0.8992 0.8895; 0.3997 0.8634 0.6449; 0.3692 0.8467 0.3820; 0.3848 0.8540 0.1227; 0.4256 0.6372 0.8388; 0.3380 0.6168 0.5742; 0.4308 0.5962 0.2989; 0.3172 0.5915 0.0653; 0.3781 0.3648 0.8784; 0.3867 0.3538 0.6269; 0.3626 0.3671 0.3756; 0.3767 0.3678 0.1206; 0.4331 0.0959 0.8128; 0.3293 0.0887 0.5574; 0.4372 0.0661 0.3194; 0.3215 0.1012 0.0837; 0.1330 0.8824 0.6370; 0.1202 0.8960 0.3794; 0.1385 0.8832 0.1280; 0.1221 0.6836 0.8484; 0.0907 0.6341 0.5891; 0.1779 0.6590 0.3373; 0.0680 0.6501 0.0929; 0.1059 0.3955 0.8795; 0.1297 0.3805 0.6198; 0.1193 0.3925 0.3747; 0.1326 0.4002 0.1269; 0.1828 0.1616 0.8368; 0.0919 0.1406 0.5920; 0.1892 0.1565 0.3263; 0.0767 0.1708 0.0801"}}, "notes_on_the_results": {"doubts": ["In r²SCAN+rVV10, r²SCAN and HSE06 the tetragonal cell has distorted with the cell's own period, and only 56 to 77% of the Hf and Zr that could have eight bonds keep them. That can halve its permittivity.", "In r²SCAN+rVV10 the monoclinic cell would deform if it were wholly free, so its permittivity is only that of a held cell. The other methods weren't tested for that."]}, "run_times": ["one phase's search with PET-MAD, and its r²SCAN+rVV10 relaxations in our DFT code, 6 runs (94 atoms): 801 to 5,162 s each on 8 vCPUs (AMD EPYC, Intel Xeon).", "r²SCAN+rVV10 relaxations and responses to fields and strains, for 3 phases, in our DFT code (94 atoms): 18,887 s on 8 vCPUs (Intel Xeon).", "the phases relaxed again in r²SCAN, in our DFT code, with steps from PET-MAD (94 atoms): 267 s on 8 vCPUs (Intel Xeon).", "r²SCAN relaxations and responses to fields and strains, for 3 phases, in our DFT code (94 atoms): 6,010 s on 8 vCPUs (Intel Xeon).", "the phases relaxed again in PBEsol, in our DFT code, with steps from PET-MAD (94 atoms): 578 s on 8 vCPUs (Intel Xeon).", "PBEsol relaxations and responses to fields and strains, for 3 phases, in our DFT code (94 atoms): 1,033 s on 16 vCPUs (AMD EPYC).", "the phases relaxed again in LDA, in our DFT code, with steps from PET-MAD (94 atoms): 261 s on 8 vCPUs (AMD EPYC).", "LDA relaxations and responses to fields and strains, for 3 phases, in our DFT code (94 atoms): 3,162 s on 8 vCPUs (Intel Xeon).", "HSE06 relaxations and responses to fields and strains, for 3 phases, in our DFT code (94 atoms): 32,642 s on 16 vCPUs (Intel Xeon)."]}